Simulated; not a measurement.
{"formula": "KPtCl6", "space_group": "C2/c", "property": "electric field gradients and quadrupole couplings", "method": {"name": "r²SCAN+rVV10", "program": "dft", "known_error": "In our tests on 74 crystals, none a known magnet or with a U, 83 quadrupole couplings lay typically 10% from the measured ones, but small ones can be far off, and in four salts with nearly degenerate d orbitals Fe's Mössbauer splittings were mostly 1.6 to 3 times too large."}, "notes": ["The gradients are for atoms at rest. Vzz is the tensor's principal value of largest size. A coupling is the size of eQVzz/h, for the isotope's tabulated quadrupole moment Q (Stone, IAEA, INDC(NDS)-0833, 2021). A site's number counts its element's sites in the structure's order.", "Spin–orbit coupling is left out, which can move the gradients at and beside Pt. In our tests it moved some heavy elements' by next to nothing, and Bi's in Bi₂Se₃ by over half.", "The gradients are those of the magnetic state, whose order, uneven filling of the orbitals or slight distortion can give a site a gradient or an asymmetry that the structure's symmetry forbids. Where it makes a site's atoms differ, the largest is given. An NQR line leaves out the hyperfine field of that order, which would split it.", "The remaining notes are on the crystal's structure and ground state.", "Without a U, r²SCAN+rVV10 can turn an insulating oxide or halide with moments into a metal.", "r²SCAN+rVV10 can give a metal moments that are too large, or that the real one lacks, and can choose the wrong order."], "caution": "Some of these results are doubtful; see the notes after them.", "structure": {"cell": {"a": 11.043, "b": 5.985, "c": 11.705, "beta": 101}, "sites": [["K", "4e", 0, 0.0762, 0.25], ["Pt", "4c", 0.25, 0.25, 0], ["Cl", "8f", 0.0704, 0.4011, 0.8926], ["Cl", "8f", 0.1441, 0.0732, 0.5268], ["Cl", "8f", 0.2069, 0.4003, 0.1711]], "relaxed_in": "r²SCAN+rVV10", "starting_structure": "a calculated one from the Alexandria database"}, "values": {"sites": {"K": {"Vzz_1e21_V_per_m2": -0.42, "asymmetry": 0.44, "isotope": "39K", "quadrupole_coupling_size_MHz": 0.612, "highest_NQR_line_MHz": 0.316}, "Pt": {"Vzz_1e21_V_per_m2": null}, "Cl1": {"Vzz_1e21_V_per_m2": 26.3, "asymmetry": 0.26, "Vzz_axis": "towards a neighbouring Pt", "isotope": "35Cl", "quadrupole_coupling_size_MHz": 51.9, "highest_NQR_line_MHz": 26.3}, "Cl2": {"Vzz_1e21_V_per_m2": 23.4, "asymmetry": 0.58, "Vzz_axis": "towards a neighbouring Pt", "isotope": "35Cl", "quadrupole_coupling_size_MHz": 46.3, "highest_NQR_line_MHz": 24.4}, "Cl3": {"Vzz_1e21_V_per_m2": 27.8, "asymmetry": 0.1, "Vzz_axis": "towards a neighbouring Pt", "isotope": "35Cl", "quadrupole_coupling_size_MHz": 55.0, "highest_NQR_line_MHz": 27.5}}}, "ground_state": {"method": "r²SCAN+rVV10", "program": "dft", "energy_above_hull_meV_per_atom": 64, "magnetic_order": "ferromagnetic", "kind_of_order_is_decided_in_this_method": false}, "notes_on_the_results": {"notes": ["In 10²¹ V/m², Vzz comes out as +7.91 (asymmetry 0.41) at Pt. That isn't given as a value, since it's what is left of large parts that cancel, on which our codes have disagreed.", "By Löwdin's projections, Cl1's p orbital along the axis of Vzz holds 1.50 electrons, and the two across it 1.91 each on average; Cl2's p orbital along the axis of Vzz holds 1.51 electrons, and the two across it 1.88 each on average; Cl3's p orbital along the axis of Vzz holds 1.49 electrons, and the two across it 1.93 each on average. These counts move charge from anions to cations, so they compare only between sites with like neighbours, and to about 0.03 electron. In our tests such counts followed large changes of a gradient, but not always those of about 10%.", "At K, a coarser mesh of k-points may change the gradient by up to a quarter, or by 0.04 × 10²¹ V/m² where it is small.", "The remaining notes are on the crystal's structure and ground state.", "The magnetic order is undecided, since a rougher run with opposed spins, which are slight within the atomic spheres, ended near or below parallel spins and wasn't followed up."]}, "run_times": {"this_property": ["r²SCAN+rVV10 single point with electric field gradients, 2 runs (16 atoms, spin-polarised): 84 s (288 k-points) and 2.5 min (576 k-points) on 16 vCPUs (Intel Xeon).", "r²SCAN+rVV10 single point (16 atoms, 288 k-points, spin-polarised): 87 s on 16 vCPUs (Intel Xeon).", "Together these used 86 vCPU-minutes."]}}